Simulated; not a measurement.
{"formula": "Sr3MgPtO6", "space_group": "R-3c", "property": "quasiparticle band gap", "method": {"name": "G₀W₀ from r²SCAN, without phonons or spin–orbit coupling, but for the values that name the coupling", "program": "dft", "known_error": "In our tests on nine compounds of Fe, Co, Ni, Ru or Pt without moments, whose gaps are under 3 eV, G₀W₀ from r²SCAN missed the measured gap by 0.25 eV on average, and was usually too wide."}, "notes": ["For the gap with spin–orbit coupling, each band edge is moved as the coupling moves it in r²SCAN.", "Excitons absorb light below this gap: by some tens of meV in a covalent semiconductor, by up to several tenths of an eV in an oxide, and by 1 to 4 eV where molecular ions or separate groups, such as NO₂⁻ or VO₄³⁻, hold them.", "The DFT code gives the quasiparticle levels, and our own scripts extrapolate them in plane waves and k-points and interpolate them onto a denser mesh of k-points.", "Coordinates of k are in the reciprocal axes of the conventional cell."], "caution": "Some of these results are doubtful; see the notes after them.", "structure": {"cell": {"a": 9.637, "c": 11.114}, "sites": [["Sr", "18e", 0.3655, 0, 0.25], ["Mg", "6a", 0, 0, 0.25], ["Pt", "6b", 0, 0, 0], ["O", "36f", 0.0211, 0.1724, 0.3841]], "relaxed_in": "r²SCAN", "starting_structure": "a measured one from the Crystallography Open Database"}, "values": {"band_gap_eV": 5.09, "gap_type": "direct, or nearly so", "valence_top_at": "Γ", "conduction_bottom_at": "Γ", "least_direct_gap_eV": 5.09, "numerical_error_eV": 0.06, "quasiparticle_weight_at_valence_top": 0.78, "quasiparticle_weight_at_conduction_bottom": 0.79, "gap_between_the_same_states_in_r²SCAN_eV": 3.17, "gap_between_the_same_states_with_bare_exchange_eV": 13.0, "band_gap_with_spin_orbit_eV": 5.01, "gap_type_with_spin_orbit": "indirect, but nearly direct", "valence_top_with_spin_orbit_at": "zone-boundary point k = (0.5, 0.5, 0)", "least_direct_gap_with_spin_orbit_eV": 5.02}, "ground_state": {"method": "r²SCAN", "program": "dft", "energy_above_hull_meV_per_atom": 0, "band_gap_eV": 3.16, "band_gap_with_spin_orbit_eV": 3.09, "magnetic_order": "none"}, "notes_on_the_results": {"notes": ["Other k-points, in another valley or along a flat band, lie so near an edge in energy that whether the gap is direct is too close to tell. Taken at face value, the valence band is 0.04 eV lower at the zone-boundary point k = (0.5, 0.5, 0) than at Γ, and the conduction band is about as high at a point near k = (0.46, 0, 0.25) as at Γ.", "In r²SCAN the conduction-band bottom is at a point near k = (0.46, 0, 0.25), where G₀W₀'s band is too near its own bottom to tell which is lower.", "On 16 k-points, with the screening and the empty bands cut off at 100 eV, G₀W₀'s gap is an unconverged 5.02 eV. Extrapolating the mesh, from 8 and 16 points, changes that by −0.01 eV. Extrapolating the basis, by runs with harder PAW files and cutoffs of up to 260 eV on a coarser mesh, and by a remainder that is fitted to higher cutoffs in small cells, changes it by +0.08 eV. The numerical error is about ±0.06 eV, mostly from the basis."]}, "run_times": {"this_property": ["G₀W₀@r²SCAN quasiparticle energies with their ground state, 3 runs (22 atoms): from 11 s (4 k-points, 771 bands, 100 eV screening cutoff) to 24 s (4 k-points, 822 bands, 105 eV screening cutoff) on 4 vCPUs (AMD EPYC), summing to 56 s.", "G₀W₀@r²SCAN quasiparticle energies with their ground state, 3 runs (22 atoms): from 10 s (16 k-points, 771 bands, 100 eV screening cutoff) to 50 s (4 k-points, 2,930 bands, 260 eV screening cutoff) on 16 vCPUs (AMD EPYC), summing to 81 s.", "r²SCAN single point with band energies, 2 runs (22 atoms, 32 k-points, bands at 1 k-point): 7 to 9 s each on 4 vCPUs (AMD EPYC).", "r²SCAN+SOC single point with band energies (22 atoms, 32 k-points, with a search for the band edges over many further k-points): 21 s on 16 vCPUs (AMD EPYC).", "Together these used 32 vCPU-minutes."]}}